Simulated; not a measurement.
{"formula": "Sc2TeS2", "space_group": "Immm", "property": "Seebeck coefficient against doping and temperature", "of": {"carriers": "holes"}, "method": {"name": "Boltzmann equation at a constant relaxation time, on r²SCAN's bands with spin–orbit coupling and without rVV10", "program": "The DFT code and BoltzTraP2 26.3.1", "known_error": "In our tests on 18 doped crystals with gaps under 1 eV in r²SCAN, it missed 76 measured coefficients by 24 μV/K in the median, and nine in ten by under 100."}, "notes": ["BoltzTraP2 interpolated the bands from 301 k-points that symmetry leaves distinct, and misses further points near the edges by about 1 meV.", "Each mass is that of one parabolic band with as many holes and the same conductivity or Seebeck coefficient. Those are of the holes alone, and count the undoped crystal's own among them.", "The values without an axis are for grains of all orientations side by side.", "While one sign of carrier conducts, the coefficient depends on how the relaxation time changes with energy, and not on its length. The second set of values has scattering in proportion to the density of states, which in doped crystals missed measurements by more, nearly always falling short, and sometimes had the wrong sign.", "Doping only moves the Fermi level in the static crystal's bands, which is crude at 10²¹ per cm³. Phonon drag and polarons are left out, and whether the crystal can be so doped or so heated isn't calculated.", "The remaining notes are on the crystal's structure and ground state.", "Without spin–orbit coupling, a narrow gap in r²SCAN+rVV10 of a compound of Sb, Te, Hg or Tl can be too wide as well as too narrow."], "caution": "Some of these results are doubtful; see the notes after them.", "values": {"net_doping_per_cm3": [1e+18, 1e+19, 1e+20, 1e+21], "seebeck_coefficient_microvolt_per_K": {"300 K": [374, 188, 63, 36], "600 K": [480, 287, 134, 76], "900 K": [538, 373, 205, 110]}, "seebeck_coefficient_with_scattering_by_density_of_states_microvolt_per_K": {"300 K": [316, 136, 21, -8], "600 K": [407, 214, 52, -32], "900 K": [463, 276, 97, -25]}, "seebeck_coefficient_by_axis_microvolt_per_K": {"a": {"300 K": [376, 190, 65, 31], "600 K": [482, 289, 134, 66], "900 K": [556, 372, 201, 99]}, "b": {"300 K": [365, 178, 48, 41], "600 K": [457, 263, 102, 101], "900 K": [439, 343, 177, 141]}, "c": {"300 K": [373, 187, 63, 48], "600 K": [483, 291, 146, 95], "900 K": [528, 392, 228, 130]}}, "conductivity_over_relaxation_time_1e18_per_ohm_m_s": {"300 K": [0.087, 0.84, 7.1, 38], "600 K": [0.076, 0.74, 6.3, 33], "900 K": [0.062, 0.58, 5.0, 28]}, "conductivity_over_relaxation_time_by_axis_1e18_per_ohm_m_s": {"a": {"300 K": [0.18, 1.7, 15, 77], "600 K": [0.16, 1.5, 13, 67], "900 K": [0.13, 1.2, 10, 56]}, "b": {"300 K": [0.033, 0.31, 2.2, 5.1], "600 K": [0.026, 0.25, 1.8, 5.7], "900 K": [0.019, 0.17, 1.3, 5.8]}, "c": {"300 K": [0.052, 0.5, 4.1, 32], "600 K": [0.045, 0.45, 3.9, 27], "900 K": [0.04, 0.37, 3.3, 23]}}, "undoped_seebeck_coefficient_microvolt_per_K": {"600 K": 278, "900 K": 149}, "undoped_seebeck_coefficient_with_scattering_by_density_of_states_microvolt_per_K": {"600 K": 705, "900 K": 460}, "undoped_seebeck_coefficient_by_axis_microvolt_per_K": {"a": {"600 K": 691, "900 K": 473}, "b": {"600 K": -277, "900 K": -352}, "c": {"600 K": -127, "900 K": -94}}, "undoped_conductivity_over_relaxation_time_1e18_per_ohm_m_s": {"600 K": 0.0004, "900 K": 0.017}, "undoped_conductivity_over_relaxation_time_by_axis_1e18_per_ohm_m_s": {"a": {"600 K": 0.00063, "900 K": 0.027}, "b": {"600 K": 0.00022, "900 K": 0.01}, "c": {"600 K": 0.00034, "900 K": 0.015}}, "undoped_carriers_of_each_sign_per_cm3": {"600 K": 3500000000000000.0, "900 K": 1.9e+17}, "fermi_level_below_the_valence_band_top_eV": {"300 K": [-0.05, 0.03, 0.17, 0.42], "600 K": [-0.15, -0.03, 0.14, 0.39], "900 K": [-0.3, -0.12, 0.08, 0.34]}, "conductivity_mass_in_electron_masses": {"300 K": [0.33, 0.33, 0.4, 0.74], "600 K": [0.37, 0.38, 0.45, 0.84], "900 K": [0.48, 0.49, 0.56, 1.0]}, "seebeck_mass_in_electron_masses": {"300 K": [0.39, 0.4, 0.46, 1.2], "600 K": [0.45, 0.46, 0.56, 1.3], "900 K": [0.6, 0.61, 0.72, 1.4]}, "highest_power_factor_over_relaxation_time_1e10_W_per_m_K2_s": {"300 K": 6.2, "600 K": 19, "900 K": 34}, "doping_at_that_power_factor_per_cm3": {"300 K": 5e+20, "600 K": 9e+20, "900 K": 1e+21}, "seebeck_coefficient_at_that_power_factor_microvolt_per_K": {"300 K": 49, "600 K": 78, "900 K": 110}, "with_a_coefficient_of_at_least_100_microvolt_per_K": {"highest_power_factor_over_relaxation_time_1e10_W_per_m_K2_s": {"300 K": 3.2, "600 K": 16}, "doping_at_that_power_factor_per_cm3": {"300 K": 2e+19, "600 K": 3e+20}, "seebeck_coefficient_at_that_power_factor_microvolt_per_K": {"300 K": 128, "600 K": 100}}, "gap_of_these_bands_eV": 0.98}, "structure": {"cell": {"a": 3.9, "b": 5.079, "c": 12.531}, "sites": [["Sc", "4i", 0, 0, 0.1707], ["Te", "2b", 0, 0.5, 0.5], ["S", "4j", 0.5, 0, 0.3044]], "relaxed_in": "r²SCAN+rVV10", "starting_structure": "a calculated one, made by putting other elements into a structure from the Materials Project or the Crystallography Open Database and relaxing it with the learned potential PET-OMat"}, "ground_state": {"method": "r²SCAN+rVV10", "program": "dft", "energy_above_hull_meV_per_atom": 25, "magnetic_order": "none"}, "notes_on_the_results": {"notes": ["The undoped crystal's own electrons and holes change the coefficient by 10 μV/K or more up to 10¹⁸ per cm³ at 900 K, and the second set's often at heavier doping and lower temperature too. Those values hang on the gap, and on giving electrons and holes the same relaxation time. r²SCAN usually makes a gap too narrow. HSE06 gives these bands a gap of 1.43 eV.", "The bands have a gap of 0.98 eV, against a gap of 1.06 eV without spin–orbit coupling.", "Within 0.3 eV of their top, the valence bands have maxima at Γ (one valley).", "The undoped values hang on the gap, and the coefficient above all on the assumption that electrons and holes have the same relaxation time. At 600 K they hold only for a perfect crystal, since a real one's defects can outnumber so few carriers. At 300 K the gap is too wide for the sums to give them.", "The highest power factor is sought among the dopings of 10¹⁷ to 10²¹ per cm³ that give the coefficient the carriers' own sign, and leave the Fermi level within 0.5 eV of the gap. At 900 K it is still rising at one of those limits. At 300 and 600 K its coefficient is under 100 μV/K in size, so the carriers' own conduction of heat would leave a poor thermoelectric."]}, "run_times": {"this_property": ["r²SCAN single point, 2 runs (5 atoms): 5 s (72 k-points) and 12 s (320 k-points) on 4 vCPUs (AMD EPYC).", "r²SCAN single point with band energies, 3 runs (5 atoms, 72 k-points): from 7 s (bands at 12 k-points) to 46 s (bands at 109 k-points) on 4 vCPUs, summing to 61 s.", "r²SCAN+SOC single point with band energies, 3 runs (5 atoms, 72 k-points): from 10 s (bands at 65 k-points) to 15 s (bands at 181 k-points) on 16 vCPUs (AMD EPYC), summing to 36 s.", "BoltzTraP2, band interpolation and Boltzmann transport (5 atoms, 7 bands, 301 irreducible k-points): 4 s on 4 vCPUs (AMD EPYC).", "BoltzTraP2, band interpolation and search for valleys (5 atoms, 7 bands, 301 irreducible k-points): 3 s on 4 vCPUs (AMD EPYC).", "Together these used 15 vCPU-minutes."]}}